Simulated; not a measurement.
{"formula": "Y2Si2O7", "space_group": "P2_1/m", "property": "point defect", "of": {"defect": "Si vacancy", "site": ["Si", "2e", 0.1532, 0.25, 0.5732]}, "method": {"name": "r²SCAN supercell at one k-point, searched from several starting structures in PBEsol, corrected for its size, and set against HSE06's band edges", "program": "VASP 6.6.1, with our DFT code for the band edges and the permittivity, our DFT code for the search for higher spins, and pydefect 0.10.1 for the correction", "known_error": "This sort of defect wasn't checked systematically, but donors' levels deeper than 0.1 eV were 0.4 eV from measured ones on average, and anion vacancies' 0.6 eV; formation energies were 0.5 eV off for Schottky and Frenkel pairs, nearly all in halides, and a like calculation of neutral oxygen vacancies was 0.8 eV off."}, "notes": ["At a charge of −2 or above, the vacancy's holes can bond the anions around it in many ways. So further starting structures brought those anions together, or moved one towards the empty site. The most promising new structures, if any, were also relaxed in r²SCAN, and count where it finds them clearly lower. A still lower one isn't ruled out.", "The remaining notes are on the crystal's structure and ground state.", "A real form can lie above another if it is made at high pressure or temperature. DFT can also misrank two forms, as r²SCAN puts rutile above anatase, and hcp Co above bcc.", "The gap in r²SCAN is typically 20 to 30% too narrow, by our tests."], "caution": "Some of these results are doubtful; see the notes after them.", "structure": {"cell": {"a": 5.039, "b": 8.074, "c": 7.342, "beta": 108.82}, "sites": [["Y", "4f", 0.2296, 0.0079, 0.2521], ["Si", "2e", 0.1532, 0.25, 0.5732], ["Si", "2e", 0.7131, 0.25, 0.1326], ["O", "2e", 0.4279, 0.25, 0.1856], ["O", "2e", 0.9288, 0.25, 0.6872], ["O", "2e", 0.9897, 0.25, 0.3354], ["O", "4f", 0.2173, 0.5847, 0.9663], ["O", "4f", 0.3305, 0.0805, 0.5934]], "relaxed_in": "r²SCAN", "starting_structure": "a calculated one from the Materials Project"}, "values": {"host_band_gap_eV": 7.07, "stable_charges": null, "transition_levels": [{"charges": "+3/+2", "above_valence_band_eV": null, "below_conduction_band_eV": null}, {"charges": "+2/+1", "above_valence_band_eV": null, "below_conduction_band_eV": null}, {"charges": "+1/0", "above_valence_band_eV": 2.35, "below_conduction_band_eV": 4.73}, {"charges": "0/-2", "above_valence_band_eV": 3.03, "below_conduction_band_eV": 4.04}, {"charges": "-2/-4", "above_valence_band_eV": 3.82, "below_conduction_band_eV": 3.25}], "formation_energy_with_fermi_level_at_valence_band_top_eV": {"+3": null, "+2": null, "+1": 3.12, "0": 5.46, "-1": 8.52, "-2": 11.53, "-3": 15.39, "-4": 19.16}, "formation_energy_with_fermi_level_in_mid_gap_eV": 4.45, "growth_for_these_energies": {"favours_the_defect": "most", "chemical_potentials_from_elements_at_0_K_eV": {"Si": -7.05}, "in_equilibrium_with": ["O₂ gas at 1000 K and 1 bar", "solid Y₂SiO₅ from the Materials Project"]}, "opposite_growth": {"chemical_potentials_from_elements_at_0_K_eV": {"Si": 0.0}, "in_equilibrium_with": ["elemental Si"], "adds_to_formation_energy_eV": 7.05}, "unpaired_electrons": {"+3": 1, "+2": 0, "+1": 1, "0": 0, "-2": 0, "-4": 0}, "capture_of_a_carrier": {"charge_before": -4, "captures": "hole", "zero_phonon_line_eV": 3.78, "relaxation_energy_eV": 1.02, "mean_phonon_energy_meV": 49, "huang_rhys_factor": 20.8, "classical_barrier_to_nonradiative_capture_eV": 1.87, "emission_peak_if_radiative_eV": 2.76, "emission_width_at_300_K_eV": 0.61}}, "ground_state": {"method": "r²SCAN", "program": "our DFT code", "energy_above_hull_meV_per_atom": 6, "magnetic_order": "none"}, "notes_on_the_results": {"notes": ["Charges from +4 to −4 were calculated, in a supercell of 66 atoms whose images lie 9.5 Å apart. There, at one mean-value k-point, away from Γ, VASP relaxed 74 defect structures with PBEsol, and then, with r²SCAN, the best at each charge that the defect held. A relaxation stops, often at its first step in the second functional, once it is predicted to gain under 4 meV more in the first or 8 meV in the second, and that gain is counted. One that runs out of steps may have up to 50 meV left. The size correction (after Kumagai and Oba) uses a static permittivity of 8.8 to 10.1 by axis. Of two sites it is on the one that is lowest at a charge of −4, by 0.92 eV in PBEsol. Its other charges were started only there, and on another site its levels may differ.", "Aligned by the mean electrostatic potential, HSE06's valence-band top lies 0.82 eV below r²SCAN's, and its conduction-band bottom 0.27 eV above r²SCAN's, whose gap is 5.98 eV with the supercell's settings. Unless it is said below, a deep level stays put while those edges move, so its depth changes by that edge's shift.", "The level (0/−2) takes more than one electron at once, but there the charge −1 lies 0.03 eV higher, so near that a negative U isn't shown. The level (−2/−4) takes more than one electron at once, but there the charge −3 lies 0.04 eV higher, so near that a negative U isn't shown.", "At a charge of −4, its 4 nearest O (at first 1.61 to 1.67 Å away) move by 0.1 to 0.5 Å outwards. At a charge of −2, one Y atom nearby moves 1.1 Å towards the site, and then has 7 O at 2.23 to 2.64 Å, and two O have formed a bond of 1.48 Å. At a charge of 0, one O atom nearby moves 1.8 Å, into the empty site, and then has 2 O at 1.46 Å. At a charge of +1, with one unpaired electron and 96% of the atoms' spin on three O, one O atom nearby moves 1.8 Å, into the empty site, and then has 2 O at 1.37 Å. At a charge of +3, with one unpaired electron and 84% of the atoms' spin on two O, one O atom nearby moves 2.1 Å, into the empty site, and then has 1 O at 1.33 Å, while one other O atom moves 1.4 Å, and 4 atoms have between them formed 2 O–O bonds of 1.26 to 1.33 Å.", "Where a closed shell's last filled and first empty orbitals lay close in energy and were at least partly localised, our DFT code relaxed it in r²SCAN both without spin and as a triplet. For the charge of +4, where they lay 0.05 eV apart, the triplet was then relaxed in VASP too, and there it lies 0.47 eV lower than the closed shell, and so takes its place. The same test on that triplet gave a quintet, which was then relaxed in VASP too, and there it lies 0.07 eV higher than the triplet. So the spin at +4 is unsure in r²SCAN. No state with opposed spins and no net moment was sought.", "At a charge of −4 the defect can capture a hole from the valence-band top, which frees 3.78 eV. The atoms then move, by 3.2 amu^½ Å in mass-weighted distance, and give 1.02 eV to phonons, so the emission peaks at 2.76 eV. Of that relaxation, 0.49 eV is the correction for the cell's size, mostly for the ions' polarisation beyond it. The motion and its forces are only those within the cell. By the forces that set off that motion, the phonons' mean energy is 49 meV, and so the Huang–Rhys factor is 21. That makes the band 0.53 eV wide at half its height in the cold, and 0.61 eV at 300 K. The two states' parabolas cross 1.9 eV up, which is the classical barrier to capture without light. Any error in HSE06's gap passes into these energies. This capture is at the level (−3/−4), 3.78 eV above the valence-band top and 3.30 eV below the conduction-band bottom. That isn't among the levels above, since the state at a charge of −3 seems to miss being stable by 0.04 eV (which isn't settled) where it comes nearest. In that state, with one unpaired electron and 64% of the atoms' spin on one O, its 4 nearest O (at first 1.61 to 1.67 Å away) move by 0.1 to 0.4 Å outwards. Stiff modes rule the phonons' mean energy, so the Huang–Rhys factor is a lower bound. The hole is taken from its band's edge, though by this method it first traps itself in this crystal, by 1.05 eV, which would lower the zero-phonon line by as much. In our tests in GaN, this method's emission peaks were 0.15 to 0.9 eV too low.", "This method gives each carrier all of its band edge's move from r²SCAN to HSE06, or none of it, though a carrier may really take a part. Carriers that several atoms near the defect share are given none, which may leave the calculated state too low at a charge of +4, +3 and +1. So the energy at a charge of +4 or +3 turns on that, and isn't settled. That leaves the list of stable charges and the level (+3/+1) unsettled.", "The closed shell at a charge of +2 came out unstable beside a stable open one, from whose structure it wasn't started. So a lower form or spin of it may have been missed, and its energy and levels aren't settled.", "These numbers aren't settled, and are only for information. The charges that came out stable are +3, +1, 0, −2 and −4. With the Fermi level at the valence-band top, the formation energy came out at 2.48 eV at a charge of +4, 2.07 eV at +3 and 2.71 eV at +2. Counted from the valence-band top, the runs put the level (+3/+1) at 0.52 eV.", "O₂ is taken as no richer than at 1000 K and 1 bar, and all else is at 0 K. With the Fermi level less than 2.28 eV below the conduction-band bottom its energy is below zero, so it would form until it had pushed the Fermi level back.", "The size correction reaches 4.1 eV, so the energy at a charge of −3 and −4 is less sure. By this method, the last hole at a charge of +3 is bound hardly more deeply, if at all, than one that traps itself in the perfect crystal, which gains 1.05 eV with its self-interaction avoided. So it may belong or pass to the host, and that charge may not be stable. Its structure at a charge of +2 isn't described here, and may differ by bonds that are broken or made. Only the nearest neighbours are listed, so longer bonds may be left out. HSE06 often makes so wide a gap too narrow, by a few tenths of an eV or, in the widest, by over 2 eV, so levels may lie further from one edge or both than is given, and one just inside the true gap may be missed. The edges' error also passes into the formation energies of charged states, and of those with a shallow or localised carrier.", "The remaining notes are on the crystal's structure and ground state.", "The crystal lies 6 meV per atom above another structure of this formula, a measured one (COD 2013549) in space group C2/m."]}, "run_times": {"this_property": ["Our DFT code, r²SCAN single point (22 atoms, 36 k-points): 6 s on 4 vCPUs (AMD EPYC 9R45).", "Our DFT code, HSE06 single point with band energies (22 atoms, 24 k-points, bands at 1 k-point): 43 s on 16 vCPUs (AMD EPYC).", "Our DFT code, r²SCAN single point with band energies (22 atoms, 72 k-points, bands at 4 k-points): 31 s on 4 vCPUs (Intel Xeon Platinum 8259CL).", "Our DFT code, r²SCAN DFPT Γ-point phonons, permittivity and Born charges with their ground state (22 atoms, 36 k-points, further k-points of its own for the field's response): 3.3 min on 4 vCPUs (Intel Xeon Platinum 8259CL).", "pydefect, finite-size charge corrections, 72 runs: 1 to 3 s each on 4 vCPUs, summing to 2.9 min.", "Our DFT code, r²SCAN relaxation of a supercell's atoms, to compare its spins, 4 runs (65 atoms, 1 k-point): from 91 s (7 steps) to 6.9 min (spin-polarised, 16 steps) on 4 vCPUs (Intel Xeon), summing to 13 min.", "Its runs, timed or not, include those on the perfect crystal, and any on an element, but not those behind its hull of competing phases."]}}